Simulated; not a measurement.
{"formula": "Ti4WBi2", "space_group": "I4/mcm", "property": "magnetic ground state among collinear orders", "method": {"name": "r²SCAN", "program": "dft", "known_error": "On metals with no moment on V to Ni or in an f shell in our tests, it told rightly whether a magnet has a net moment or is an antiferromagnet in 4 of 7, gave moments to 7 of 18 that have no magnetic order, and made weak magnets' moments several times too large. Its competing phases and elements may have used any of our builds. Put on one zero, their energies agreed within 0.13 meV per atom in nine of ten, but about one magnetic run in fifty ended in another state."}, "notes": ["The moments are spins alone, and a site's is that within a sphere whose radius is about 0.4 of its atom's shortest bond.", "The values with spin–orbit coupling rest on a further run, with no atom moved and the spins started along c. All the others leave it out."], "caution": "Some of these results are doubtful; see the notes after them.", "values": {"magnetic_order": "antiferromagnetic", "kind_of_order_is_decided_in_this_method": false, "net_moment_μB_per_formula_unit": 0.0, "site_moments_μB": {"Ti": [0.21, -0.21]}, "with_spin_orbit": {"sizes_of_spin_moments_μB": {"Ti": 0.22}}, "without_it_on_the_same_k_points": {"sizes_of_spin_moments_μB": {"Ti": 0.2}}, "list_of_orders": [{"order": "the ground state's order (spins opposed in half of the Ti–Ti pairs at 3.16 Å, none at 3.20 Å and none at 4.49 Å)", "energy_meV_per_magnetic_atom": -1.4}, {"order": "spins opposed in half of the Ti–Ti pairs at 3.16 Å, none at 3.20 Å and all at 4.49 Å (0.3 μB on Ti)", "energy_meV_per_magnetic_atom": -1.1}, {"order": "no moments", "energy_meV_per_magnetic_atom": 0}]}, "structure": {"cell": {"a": 10.63, "c": 5.22}, "sites": [["Ti", "16k", 0.0844, 0.203, 0], ["W", "4a", 0, 0, 0.25], ["Bi", "8h", 0.1414, 0.6414, 0]], "relaxed_in": "r²SCAN", "starting_structure": "a calculated one, made by putting other elements into a structure from the Materials Project or the Crystallography Open Database and relaxing it with the learned potential PET-OMat"}, "ground_state": {"method": "r²SCAN", "program": "dft", "energy_above_hull_meV_per_atom": 73}, "notes_on_the_results": {"notes": ["By their coarse meshes of k-points, the list's energies can be several meV off.", "The magnetic order is undecided, since the lowest states are too close to rank with confidence. The values are for one of them. Spins are opposed in half of the Ti–Ti pairs at 3.16 Å and in none at 3.20 Å. The spins form (110) layers 1.3 to 3.2 Å apart, two up and two down. Only some starts reach its moments, and DFT often gives such a metal moments that the real one lacks, so this one's may not be real.", "This is the lowest state found from 33 collinear starts. The list's distances and energies, per Ti, are from rougher runs with fewer k-points, on the structure relaxed from parallel spins. With the full k-points, and relaxed only where that promised a gain, this state lies 1.6 meV per Ti below the state without moments. Relaxing this order promised next to no gain, so its structure is the one to which the parallel start relaxed."]}}